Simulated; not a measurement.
{"formula": "Sc5RhAl4", "space_group": "P4/mmm", "property": "electric field gradients and quadrupole couplings", "method": {"name": "r²SCAN", "program": "dft", "known_error": "In our tests on 74 crystals, 83 quadrupole couplings of various elements lay typically 10% from the measured ones, and within 25% four times in five, though small ones can be far off."}, "notes": ["The gradients are for atoms at rest. Vzz is the tensor's principal value of largest size. A coupling is the size of eQVzz/h, for the isotope's tabulated quadrupole moment Q (Stone, IAEA, INDC(NDS)-0833, 2021). A site's number counts its element's sites in the structure's order."], "caution": "Some of these results are doubtful; see the notes after them.", "structure": {"cell": {"a": 3.342, "c": 16.707}, "sites": [["Sc", "1a", 0, 0, 0], ["Sc", "2g", 0, 0, 0.205], ["Sc", "2g", 0, 0, 0.4097], ["Rh", "1d", 0.5, 0.5, 0.5], ["Al", "2h", 0.5, 0.5, 0.1025], ["Al", "2h", 0.5, 0.5, 0.3076]], "relaxed_in": "r²SCAN", "starting_structure": "a calculated one from the Alexandria database"}, "values": {"sites": {"Sc1": {"Vzz_1e21_V_per_m2": 0.12, "asymmetry": 0.0, "isotope": "45Sc", "quadrupole_coupling_size_MHz": 0.631, "highest_NQR_line_MHz": 0.135}, "Sc2": {"Vzz_1e21_V_per_m2": -0.01}, "Sc3": {"Vzz_1e21_V_per_m2": 0.84, "asymmetry": 0.0, "isotope": "45Sc", "quadrupole_coupling_size_MHz": 4.47, "highest_NQR_line_MHz": 0.959}, "Rh": {"Vzz_1e21_V_per_m2": -4.25, "asymmetry": 0.0}, "Al1": {"Vzz_1e21_V_per_m2": -0.12, "asymmetry": 0.0, "Vzz_axis": "along c", "isotope": "27Al", "quadrupole_coupling_size_MHz": 0.413, "highest_NQR_line_MHz": 0.124}, "Al2": {"Vzz_1e21_V_per_m2": -0.05, "asymmetry": 0.0, "Vzz_axis": "along c (towards a neighbouring Rh)", "isotope": "27Al", "quadrupole_coupling_size_MHz": 0.172, "highest_NQR_line_MHz": 0.052}}}, "ground_state": {"method": "r²SCAN", "program": "dft", "energy_above_hull_meV_per_atom": 26, "magnetic_order": "none"}, "notes_on_the_results": {"notes": ["At Al1, a coarser mesh of k-points changes the gradient by 10%.", "At Al2, a coarser mesh of k-points changes the gradient by 14%.", "By Löwdin's projections, Al1's p orbital along the axis of Vzz holds 0.84 electrons, and the two across it 0.83 each on average; Al2's p orbital along the axis of Vzz holds 0.89 electrons, and the two across it 0.84 each on average. These counts move charge from anions to cations, so they compare only between sites with like neighbours, and to about 0.03 electron. In our tests an imbalance of under 0.2 electron followed the gradient poorly.", "At Sc1, Sc2, Sc3 and Rh, a coarser mesh of k-points may change the gradient by up to a quarter, or by 0.04 × 10²¹ V/m² where it is small.", "At Sc2 the asymmetry comes out as 0.00, and 45Sc's coupling and highest NQR line as 0.038 and 0.008 MHz. Only Vzz is given as a value, and it shows only that the gradient is near zero, since in a metal so small a one may be mostly the k-mesh's noise."]}, "run_times": {"this_property": ["r²SCAN single point with electric field gradients (10 atoms, 2,166 k-points): 9 s on 16 vCPUs (AMD EPYC).", "r²SCAN single point with electric field gradients (10 atoms, 1,024 k-points): 23 s on 4 vCPUs (AMD EPYC).", "r²SCAN single point (10 atoms, 484 k-points): 16 s on 4 vCPUs (AMD EPYC).", "Together these used 5.0 vCPU-minutes."]}}